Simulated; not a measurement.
{"formula": "Ba2BrCl3", "space_group": "P-4m2", "property": "effective masses", "method": {"name": "r²SCAN+rVV10 without spin–orbit coupling or phonons, as the bare bands' conductivity masses, averaged over each edge's carriers at 300 K", "program": "The DFT code and BoltzTraP2 26.3.1", "known_error": "In our tests against HSE06 with spin–orbit coupling, r²SCAN's mean masses were 8% off for the electrons of 12 semiconductors and 13% off for the holes of nine, which were mostly too light."}, "notes": ["A carrier's mass is the harmonic mean over directions.", "The distance to the next band is the least at one k-point, among the states within 0.1 eV of the edge.", "Spin–orbit coupling splits a degenerate valence top, and can make the holes' density-of-states mass lighter.", "The remaining notes are on the crystal's structure and ground state.", "The gap of a halide in r²SCAN+rVV10 is typically 25 to 35% too narrow, by our tests."], "caution": "Some of these results are doubtful; see the notes after them.", "values": {"electron_mass_mₑ": 0.96, "electron_masses_by_direction_mₑ": {"in the ab plane": 0.95, "along c": 0.98}, "electron_density_of_states_mass_mₑ": 2.0, "effective_density_of_conduction_states_at_300_K_per_cm3": 6.9e+19, "conduction_bottom_at": "Γ", "distance_to_the_next_conduction_band_eV": 0.0, "hole_mass_mₑ": 1.6, "hole_masses_by_direction_mₑ": {"in the ab plane": 1.1, "along c": 20}, "hole_density_of_states_mass_mₑ": 6.4, "effective_density_of_valence_states_at_300_K_per_cm3": 4.1e+20, "valence_top_at": "M", "distance_to_the_next_valence_band_eV": 0.0}, "structure": {"cell": {"a": 5.224, "c": 7.391}, "sites": [["Ba", "2g", 0, 0.5, 0.2574], ["Br", "1a", 0, 0, 0], ["Cl", "1b", 0.5, 0.5, 0], ["Cl", "1c", 0.5, 0.5, 0.5], ["Cl", "1d", 0, 0, 0.5]], "relaxed_in": "r²SCAN+rVV10", "starting_structure": "a calculated one from the Open Quantum Materials Database"}, "ground_state": {"method": "r²SCAN+rVV10", "program": "dft", "energy_above_hull_meV_per_atom": 46, "magnetic_order": "none"}, "notes_on_the_results": {"notes": ["The conduction band comes within 0.02 eV of its bottom at M too.", "Two bands meet at the valence top, to within 5 meV.", "HSE06 puts a band edge in another valley, so the masses may differ from these."]}, "run_times": {"this_property": ["r²SCAN+rVV10 single point with band energies, 2 runs (6 atoms, 75 k-points): 8 s (bands at 1 k-point) and 10 s (bands at 39 k-points) on 4 vCPUs (Intel Xeon).", "r²SCAN+rVV10 single point with band energies, 5 runs (6 atoms, 75 k-points): from 8 s (bands at 202 k-points) to 13 s (bands at 320 k-points) on 16 vCPUs (Intel Xeon), summing to 52 s.", "BoltzTraP2, band interpolation and Boltzmann transport (6 atoms, 8 bands, 708 irreducible k-points): 25 s on 4 vCPUs (AMD EPYC).", "Together these used 17 vCPU-minutes."]}}